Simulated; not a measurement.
{"formula": "Sc3CuAu2Zn3", "space_group": "P-62m", "property": "Mössbauer parameters", "of": {"nucleus": "197Au"}, "method": {"name": "r²SCAN", "program": "dft", "known_error": "Those of linear gold(I) were 11 to 38% too small, and those of square-planar gold(III) up to 1.9 mm/s off, most of all where the measured one is near zero."}, "notes": ["Spin–orbit coupling is left out, which can move the gradients at and beside Au. In our tests it moved some heavy elements' by next to nothing, and Bi's in Bi₂Se₃ by over half.", "The line was fitted to shifts from −1.47 to +2.45 mm/s, so one outside that range may be further off."], "structure": {"cell": {"a": 7.077, "c": 3.611}, "sites": [["Sc", "3f", 0.4012, 0, 0], ["Cu", "1a", 0, 0, 0], ["Au", "2d", "1/3", "2/3", 0.5], ["Zn", "3g", 0.7572, 0, 0.5]], "relaxed_in": "r²SCAN", "starting_structure": "a calculated one from the Open Quantum Materials Database"}, "values": {"sites": {"Au": {"isomer_shift_mm_per_s": null, "quadrupole_splitting_mm_per_s": 2.12, "Vzz_1e21_V_per_m2": 20.0, "asymmetry": 0, "Vzz_axis": "along c"}}}, "ground_state": {"method": "r²SCAN", "program": "dft", "energy_above_hull_meV_per_atom": 0, "magnetic_order": "none"}, "notes_on_the_results": {"notes": ["The parameters are for atoms at rest. Velocities are for the γ ray of 77.3 keV. The splitting has the sign of eQVzz, for the ground level's tabulated quadrupole moment Q of +547 mb (Stone, IAEA, INDC(NDS)-0833, 2021).", "At Au the isomer shift comes out as +6.72 mm/s.", "By Löwdin's projections in the DFT code, Au's d orbitals hold 9.59 electrons, and dxy + dx²−y² − (dxz + dyz)/2 − dz² is +0.01, with z along the axis of Vzz. These counts move charge from anions to cations, so they compare only between sites with like neighbours, and to about 0.03 electron. A positive imbalance makes Vzz more positive, but uneven p orbitals, which aren't counted, often outweigh it.", "The isomer shift is against a source in Pt, from the density at the nucleus by a straight line that is fitted to the measured shifts of 12 sites. It misses those by nearly a fifth of their range, so the shift isn't given as a value."]}, "run_times": {"this_property": ["r²SCAN single point with electric field gradients (9 atoms, 3,312 k-points): 98 s on 4 vCPUs (Intel Xeon).", "r²SCAN single point with electric field gradients on a coarser k-mesh as a check (9 atoms, 1,458 k-points): 82 s on 4 vCPUs (Intel Xeon).", "r²SCAN single point (9 atoms, 686 k-points): 40 s on 4 vCPUs (AMD EPYC).", "Together these used 15 vCPU-minutes."]}}